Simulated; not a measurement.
{"formula": "Sb2Te3", "space_group": "C2/m", "property": "plasma frequency and Fermi velocity", "method": {"name": "r²SCAN+rVV10", "program": "The DFT code and BoltzTraP2 26.3.1", "known_error": "In our tests on 28 metals, its plasma frequencies missed the measured ones by 13% in the median and were mostly too high, most of all in the magnets Fe and FeSn, at 1.7 and 2.6 times the measured."}, "notes": ["BoltzTraP2 interpolated the bands from 10473 irreducible k-points. The sums over the Fermi surface are at 300 K, without spin–orbit coupling. The plasma frequency is Drude's, unscreened. All electrons are taken to have one mean free path λ, which isn't calculated. Correlations that make electrons heavier are left out."], "caution": "Some of these results are doubtful; see the notes after them.", "values": {"plasma_frequency_eV": 5.83, "rms_fermi_velocity_1e5_m_per_s": 13.3, "resistivity_times_mean_free_path_1e-16_ohm_m2": 20.1, "lowest_plasma_frequency_eV": 1.2, "highest_plasma_frequency_eV": 9.91, "resistivity_times_mean_free_path_along_best_axis_1e-16_ohm_m2": 7.04, "resistivity_times_mean_free_path_along_worst_axis_1e-16_ohm_m2": 347}, "structure": {"cell": {"a": 23.484, "b": 4.287, "c": 6.31, "beta": 90.14}, "sites": [["Sb", "4i", 0.0019, 0, 0.25], ["Sb", "4i", 0.2037, 0, 0.2498], ["Te", "4i", 0.2059, 0, 0.7501], ["Te", "4i", 0.395, 0, 0.7491], ["Te", "4i", 0.4146, 0, 0.2492]], "relaxed_in": "r²SCAN+rVV10", "starting_structure": "a calculated one from the Alexandria database"}, "ground_state": {"method": "r²SCAN+rVV10", "program": "dft", "energy_above_hull_meV_per_atom": 78, "magnetic_order": "none"}, "notes_on_the_results": {"notes": ["The plasma frequency is 9.91 eV along c, 1.52 along b and 1.20 along a, with a root mean square of 5.83. On their own k-mesh, these sums have 0.23 states per eV and atom at the Fermi level.", "The resistivity times λ is 7.04 × 10⁻¹⁶ Ω m² along c, 218 along b and 347 along a, with a harmonic mean of 20.1.", "Its free electrons move almost only along one direction. Such a metal often opens a gap by a Peierls distortion, which needs a larger cell or less symmetry than the relaxation allows.", "The remaining notes are on the crystal's structure and ground state.", "The crystal's structure is within 0.1 Å of space group Cmcm.", "Started from a learned potential's guess instead, DFT relaxes the crystal into another form, with space group C2/m and 32.12 Å³ per atom, which is 7 meV per atom lower.", "The crystal lies 78 meV per atom above another structure of this formula, a measured one (COD 9007590) in space group R-3m, whose strongest bonds, judged by their lengths, form layers."]}, "run_times": {"this_property": ["r²SCAN+rVV10 single point with band energies, 19 runs (10 atoms, 160 k-points): from 15 s (bands at 82 k-points) to 1.7 min (bands at 1,496 k-points) on 16 vCPUs (AMD EPYC), summing to 17 min.", "BoltzTraP2, band interpolation and Boltzmann transport, 4 runs (10 atoms): from 6 s (6 bands, 82 irreducible k-points) to 16 s (9 bands, 1,319 irreducible k-points) on 4 vCPUs (AMD EPYC), summing to 36 s.", "BoltzTraP2, band interpolation and Boltzmann transport, 2 runs (10 atoms, 9 bands): 47 s (3,749 irreducible k-points) and 6.2 min (10,473 irreducible k-points) on 32 vCPUs (AMD EPYC).", "Together these used 8.3 vCPU-hours."]}}